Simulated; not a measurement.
{"formula": "Ti4N", "space_group": "Cmmm", "property": "surface energy and work function", "of": {"face": "(1 1 0)", "termination": "Ti, with Ti at 0.46 Å and N at 1.46 Å beneath it as cut"}, "method": {"name": "r²SCAN on a slab", "program": "dft", "known_error": "In our r²SCAN tests, work functions were 0.2 eV too low on average and up to 0.7 (37 faces of 16 crystals), and five elements' mean surface energies within 21% of measurement; compounds' are untested."}, "notes": ["The surface stress is rough: in our test on one face of a metal, it went from 0.8 to 1.9 N/m with the mesh and the thickness.", "The cut breaks 33.7 Ti–Ti (2.81 to 2.92 Å) bonds per nm², for the two new faces together.", "The slab is bare and stoichiometric. A learned potential (PET-OMat) chose its cut and starting positions, from which r²SCAN relaxed it. A reconstruction may have been missed, and no other thickness was tried."], "structure": {"cell": {"a": 6.972, "b": 6.928, "c": 3.018}, "sites": [["Ti", "4g", 0.2963, 0, 0], ["Ti", "4j", 0, 0.203, 0.5], ["N", "2c", 0.5, 0, 0.5]], "relaxed_in": "r²SCAN", "starting_structure": "a calculated one from the Alexandria database", "slab": {"atoms": 15, "thickness_A": 14.7, "surface_cell": {"a": 3.02, "b": 4.91, "gamma": 90.0}}}, "values": {"surface_energy_J_per_m2": 2.19, "work_function_eV": 3.88, "tensile_surface_stress_averaged_over_directions_N_per_m": 5.3, "outer_atoms_move_out_from_slab_middle_A": {"Ti": 0.26}}, "ground_state": {"method": "r²SCAN", "program": "dft", "energy_above_hull_meV_per_atom": 32, "magnetic_order": "none"}, "run_times": {"this_property": ["The learned potential PET-OMat, first guess at the structure, which DFT may not use (5 atoms): 7 s on 4 vCPUs (Intel Xeon).", "The learned potential PET-OMat, screening and relaxations of candidate slabs, 3 runs (at most 112 atoms): from 30 s (1 face) to 2.2 min (12 faces) on 16 vCPUs (AMD EPYC), summing to 3.5 min.", "r²SCAN relaxation in a fixed cell (30 atoms, 49 k-points, cell with vacuum, 5 steps): 72 s on 4 vCPUs (Intel Xeon 6975P-C).", "r²SCAN relaxation in a fixed cell (15 atoms, 96 k-points, cell with vacuum, 6 steps): 19 s on 16 vCPUs (AMD EPYC).", "r²SCAN single point (30 atoms, 100 k-points, cell with vacuum): 3 s on one H100 GPU.", "r²SCAN single point, 2 runs (5 atoms): 21 s (2,900 k-points) and 21 s (2,772 k-points) on 4 vCPUs (AMD EPYC).", "r²SCAN single point (15 atoms, 198 k-points, cell with vacuum): 19 s on 16 vCPUs (AMD EPYC).", "r²SCAN relaxation in a fixed cell (20 atoms, 72 k-points, cell with vacuum, 5 steps): 18 s on 16 vCPUs (AMD EPYC).", "r²SCAN single point (20 atoms, 144 k-points, cell with vacuum): 49 s on 16 vCPUs (Intel Xeon).", "r²SCAN single point (5 atoms, 2,736 k-points): 23 s on 4 vCPUs (AMD EPYC 9R45).", "Together these used 93 vCPU-minutes and 3 s of an H100.", "These runs were for 3 cuts of its faces together."]}}